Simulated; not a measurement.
{"step": "Ru(cyclo[CH2CHCHCHCHCH])* → Ru* + cyclo[CH2CHCHCHCHCH]*", "face": "RuAl(110)", "about": "Part of a network of reactions for the thermal atomic layer deposition of RuAl on itself. The slab was cut from the crystal at rev-vdW-DF2's lattice (a = 2.993 Å), and is 6.3 Å thick, with its lowest 50% of atoms held and Al and Ru outermost. In rev-vdW-DF2 its surface energy is 42% above that of the lowest face that was tried, (100), at chemical potentials midway between those of the film's equilibria with its two neighbouring solids. In rev-vdW-DF2's tests of this slab with Cl, CO and an adatom, a finer k-mesh than the energies' moved an energy of adsorption by up to 0.007 eV (0.4%), a wider cell (where the site was the same) by 0.01 eV (0.6%), and more held layers by 0.05 eV (2.7%), where the percentages are of those energies' mean size. The clean slab has no moment in rev-vdW-DF2, but r²SCAN+rVV10 has a magnetic state that is 1 meV an atom lower, which isn't used.", "method": "Plane-wave PAW DFT in our DFT code. rev-vdW-DF2 made the structures and vibrations, from starts that learned potentials proposed, and r²SCAN+rVV10, optB88-vdW and RPBE are single points on those structures. optB88-vdW is close kin to rev-vdW-DF2, so their agreement shows little, and RPBE has no dispersion, so it binds large fragments too weakly. A star marks what is adsorbed. Each fragment is alone in its cell on a clean face, where a film that grows is crowded and rough. Energies are electronic, with no zero-point energy unless they say so. The slab is Al32Ru32, with its lowest 32 atoms held, in a cell of 1.01 nm² by 25 Å, with a dipole correction. Its k-mesh is 2×2 shifted for structures and 3×3 for energies, which are extrapolated from a Gaussian smearing of 0.2 eV. Each energy had a search for lower electronic states. rev-vdW-DF2's also tested for a magnet, and the other methods have spin only where it found one. Wavenumbers are with the slab held still, so by the reduced mass the stretch of a bond to one of its atoms is too low, by up to about half where that atom is much the lighter. Reactants and products are each at their lowest found, and apart, from runs that aren't among those timed here. Atoms count as bonded within 1.22 times the sum of their covalent radii plus 0.1 Å, and hollows of different stacking aren't told apart.", "search": "The learned potential PET-MAD began 64 scans, and refined the lowest. Another learned potential climbed from 32 copies of the lowest tops. DFT tried 2 of the lowest paths, and a lower one may exist. Moves between sites and conformers are taken to be faster than the step. One calculator jumped between all these structures, which is the likely cause of any warning on its trajectory's energy.", "known_errors": ["Against 15 barriers of small molecules on Ru, Rh, Ir and NiAl, derived from measurements (three are those of functionals that match molecular beams, one of them RPBE), the mean absolute error was 0.41 eV (46% of the mean size) in rev-vdW-DF2, 0.50 (55%) in r²SCAN+rVV10, 0.35 (39%) in optB88-vdW and 0.16 (18%) in RPBE. On average rev-vdW-DF2 put the 7 from the gas 0.56 eV (77%) too low, the 5 splittings on the surface 0.29 eV (31%) too low and the 3 recombinations 0.28 eV (22%) too high. In rev-vdW-DF2, 29 differences between them of over 0.2 eV (0.87 on average) were 58% off, and 86% had the right sign. So rev-vdW-DF2 missed our pass mark (0.2 eV and 25%, with differences under 50% off and 85% right in sign). RPBE met it. Trends between faces are barely tested. No measured case had a halogen, a precursor or a large ligand, or was on Mo or a silicide.", "In all 26 whole reactions that were checked against tabulated enthalpies (of metal halides, carbonyls and RuO₄), all four methods put the way from the gaseous precursor to the film too far uphill, by a mean 1.6 to 1.9 eV a molecule (47% to 57% of the mean size). Their spread doesn't show this error, and how it's shared among the steps is unknown.", "A random 162 steps were searched again on PET-MAD alone, about three times as hard and from another seed. In rev-vdW-DF2 its top was over 0.1 eV lower (about 14% of a typical barrier) in 24, and that much higher in 11. Only 10 of the lower ones were converged saddles that lead to the products, and those were at most 0.5 eV lower.", "As a test of the program alone, VASP made r²SCAN+rVV10 single points on the same structures for 1099 steps of smaller fragments without spin. Its barriers differed from our DFT code's by a mean 0.004 eV (0.6% of their mean size), and by at most 0.03."], "outcome": "The top is a saddle that was converged on DFT's forces, with a negative curvature along its mode. DFT relaxations from its two sides gave the structures before and after it. Those could stop at 0.05 eV/Å, so either may be a shelf and no true minimum. It's the highest point of a path of several stages, not all of which DFT followed.", "top_above_the_reactants_eV": {"rev-vdW-DF2": 1.27, "r²SCAN+rVV10": 1.3, "optB88-vdW": 1.3, "RPBE": 1.34, "range": "0.07 eV, 5% of their mean size (0.03 eV without RPBE)"}, "reaction_energy_eV": {"rev-vdW-DF2": 0.38, "r²SCAN+rVV10": 0.41, "optB88-vdW": 0.38, "RPBE": 0.34, "range": "0.07 eV, 19% of their mean size (0.03 eV without RPBE)", "signs": "agree"}, "rates": {"about": "By transition-state theory, at kT/h over the highest in free energy of the top and the two sides, with no tunnelling, diffusion or count of equivalent paths. Where two fragments meet, a constant is per site, and is to be multiplied by both coverages. The adsorbate's atoms vibrate harmonically on a rigid slab, with imaginary modes and those under 50 cm⁻¹ raised to that, which understates the entropy of what is loosely bound.", "°C": [200, 300, 400], "forward": {"rev-vdW-DF2_zero_point_change_to_the_top_eV": -0.12, "rev-vdW-DF2_prefactor_over_the_top_at_300_°C_per_s": "1.3e+13", "log10_rate_constant_per_s": {"rev-vdW-DF2": [0.8, 3.0, 4.5], "r²SCAN+rVV10": [0.4, 2.7, 4.3], "optB88-vdW": [0.5, 2.7, 4.3], "RPBE": [0.0, 2.3, 4.0], "range": [0.8, 0.7, 0.5], "range_without_RPBE": [0.4, 0.3, 0.2]}}, "backward": {"rev-vdW-DF2_zero_point_change_to_the_top_eV": -0.15, "rev-vdW-DF2_prefactor_over_the_top_at_300_°C_per_s": "5.3e+12", "log10_rate_constant_per_s": {"rev-vdW-DF2": [4.7, 6.2, 7.2], "r²SCAN+rVV10": [4.7, 6.2, 7.2], "optB88-vdW": [4.5, 6.0, 7.0], "RPBE": [3.5, 5.2, 6.4], "range": [1.2, 1.0, 0.8], "range_without_RPBE": [0.2, 0.2, 0.2]}}}, "in_rev-vdW-DF2": {"apart": {"Ru(cyclo[CH2CHCHCHCHCH])*": "Ru to 2 Al and 2 Ru; C to 1 Ru (×4)", "Ru*": "Ru to 2 Al and 2 Ru", "cyclo[CH2CHCHCHCHCH]*": "C to 1 Al and 1 Ru; C to 1 Ru (×4)"}, "along_the_path": {"before": {"eV_against_the_top_on_the_structures_mesh": -0.48, "parting_Ru1–C2_Å": 2.11, "bonded": "Ru to 2 Al and 2 Ru; C to 1 Al and 2 Ru; C to 1 Ru"}, "top": {"eV_against_the_top_on_the_structures_mesh": 0.0, "parting_Ru1–C2_Å": 2.59, "bonded": "Ru to 2 Al and 2 Ru; C to 1 Ru (×4); H to 1 Ru; C to 1 Al"}, "after": {"eV_against_the_top_on_the_structures_mesh": -1.13, "parting_Ru1–C2_Å": 3.35, "bonded": "Ru to 2 Al and 2 Ru; C to 1 Ru (×4); H to 1 Al and 2 Ru"}}, "at_the_top": {"bonds_to_the_slab_Å": {"Ru1–Ru(s)": [2.29, 2.43], "Ru1–Al(s)": [2.48, 2.96], "C4–Ru(s)": [2.26], "C6–Ru(s)": [2.19], "C8–Ru(s)": [2.29], "H9–Ru(s)": [1.74], "C11–Ru(s)": [2.35], "C13–Al(s)": [2.52]}, "own_bonds_Å": {"C2–C4": 1.46, "C4–C6": 1.45, "C6–C8": 1.5, "C8–H9": 1.31, "C8–C11": 1.47, "C2–C13": 1.39, "C11–C13": 1.46}, "bader_charge_e": -1.14, "bader_charges_e": {"Ru1": -0.54, "C2": -0.1, "C4": -0.11, "C6": -0.13, "C8": -0.05, "C11": -0.18, "C13": -0.15}, "work_function_eV": {"clean": 4.91, "with_it": 3.98}, "d_band_centre_of_the_bonded_atoms_when_clean_eV": -0.83, "largest_move_of_a_slab_atom_Å": 0.24, "wavenumbers_cm-1": "76i 85 94 131 159 188 201 209 301 325 439 524 532 549 713 731 778 807 826 837 862 887 920 958 989 1041 1107 1117 1257 1280 1294 1323 1356 1380 1451 1745 2738 2893 3028 3033 3053 3073", "structure_Å": "Ru1 0.00 0.00 1.63; C2 -0.63 2.33 2.56; H3 -0.43 1.41 3.18; C4 -2.01 2.72 2.30; H5 -2.78 2.05 2.68; C6 -2.34 4.13 2.20; H7 -3.31 4.42 2.60; C8 -1.27 5.16 2.35; H9 -1.52 6.21 1.61; H10 -1.38 5.81 3.24; C11 0.11 4.67 2.17; H12 0.91 5.34 2.52; C13 0.39 3.27 2.45; H14 1.42 3.00 2.72; Al(s) 1.91 -1.65 0.08; Al(s) -1.65 0.92 0.02; Ru(s) 1.18 0.94 -0.10; Ru(s) -0.74 -1.64 -0.01; Ru(s) -2.49 3.32 0.17; Ru(s) -0.67 5.67 0.20; Al(s) 0.15 3.30 -0.06"}}, "notes": ["Past the top further bonds part, to give Ru* + C6H6* + H*, so the path doesn't end at the equation's products, and any backward rate follows only from detailed balance."], "doubts": ["Some of these results are doubtful; see the notes after them."], "notes_on_the_results": {"doubts": ["Ru(cyclo[CH2CHCHCHCHCH])* has a ring that lies on the slab, and holds its Ru by only one carbon, so it's well on the way to splitting."]}, "run_times": ["a search for a fragment's poses with the learned potential PET-MAD (78 atoms): 466 s on 16 vCPUs (Intel Xeon).", "a search for a step's saddles with the learned potential PET-MAD (78 atoms): 2,170 s on 16 vCPUs (Intel Xeon).", "rev-vdW-DF2 search for a saddle and its ends in our DFT code, with the learned potential PET-MAD choosing the steps (78 atoms): 819 s on 16 vCPUs (AMD EPYC).", "rev-vdW-DF2 relaxation of a slab in our DFT code (64 atoms): 22 s on 16 vCPUs (AMD EPYC).", "rev-vdW-DF2 single point on a slab in our DFT code, with a search for lower electronic states, 3 runs (64 to 78 atoms): 15 to 615 s each on 16 vCPUs (AMD EPYC, Intel Xeon).", "r²SCAN+rVV10 single point on a slab in our DFT code, with a search for lower electronic states, 2 runs (64 to 78 atoms): 129 to 202 s each on 16 vCPUs (AMD EPYC, Intel Xeon).", "optB88-vdW single point on a slab in our DFT code, with a search for lower electronic states, 2 runs (64 to 78 atoms): 29 to 104 s each on 16 vCPUs (AMD EPYC, Intel Xeon).", "RPBE single point on a slab in our DFT code, with a search for lower electronic states, 2 runs (64 to 78 atoms): 24 to 53 s each on 16 vCPUs (AMD EPYC, Intel Xeon).", "searches for saddles and their ends with a learned potential, and not DFT (78 atoms): 40 s on one shared H100.", "rev-vdW-DF2 force constants of an adsorbate by finite differences in our DFT code, 3 runs (78 atoms): 275 to 924 s each on 16 vCPUs (AMD EPYC, Intel Xeon)."]}